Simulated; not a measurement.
{"formula": "BaCmCl5", "space_group": "C2/c", "property": "band gap", "method": {"name": "HSE06, without phonons or spin–orbit coupling, but for the values that name the coupling", "program": "dft", "known_error": "We have no test on such magnets, and in our tests on four magnetic dioxides of actinides HSE06 missed the measured gap by 0.3 eV on average."}, "notes": ["That is with the moments along c, and is only an estimate, since a magnet's band edges may be other states in the two methods.", "The remaining notes are on the crystal's structure and ground state.", "Nearly all the compounds of Cm from which the hull is built are copies of like elements' compounds, so a missing competing phase is likelier than usual.", "r²SCAN+rVV10 can choose the wrong magnetic order, or give one to a crystal that really has none."], "caution": "The crystal's structure or ground state is in some doubt; see the notes after the results.", "values": {"band_gap_eV": 5.41, "gap_type": "direct", "valence_top_at": "Γ", "conduction_bottom_at": "Γ", "least_direct_gap_eV": 5.41, "band_gap_with_spin_orbit_eV": 5.16}, "structure": {"cell": {"a": 5.514, "b": 19.308, "c": 6.852, "beta": 92.94}, "sites": [["Ba", "4e", 0, 0.1727, 0.25], ["Cm", "4e", 0, 0.422, 0.25], ["Cl", "4e", 0, 0.8707, 0.25], ["Cl", "8f", 0.007, 0.3096, 0.9945], ["Cl", "8f", 0.2465, 0.4667, 0.5999]], "relaxed_in": "r²SCAN+rVV10", "starting_structure": "a guess, made by putting other elements into another crystal's structure, with its cell estimated from like compounds, by learned potentials and a fit to DFT's volumes"}, "ground_state": {"method": "r²SCAN+rVV10", "program": "dft", "energy_above_hull_meV_per_atom": 0, "band_gap_eV": 3.62, "band_gap_with_spin_orbit_eV": 3.37, "magnetic_order": "ferromagnetic", "kind_of_order_is_decided_in_this_method": false}, "notes_on_the_results": {"notes": ["Both edges belong to the majority spin.", "The gap with spin–orbit coupling is HSE06's, less the 0.25 eV that the coupling takes from the gap in r²SCAN+rVV10 on this structure.", "The remaining notes are on the crystal's structure and ground state.", "The magnetic order is undecided, since the lowest states are too close to rank with confidence.", "The gap depends on the order: in r²SCAN+rVV10 and on the same k-points, another state, with opposed spins and no net moment, has a gap that is 0.11 eV wider."]}, "run_times": {"this_property": ["HSE06 single point with band energies (14 atoms, 15 k-points, bands at 6 k-points, spin-polarised): 4.2 min on 16 vCPUs (Intel Xeon)."]}}